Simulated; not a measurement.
{"formula": "MgTaTeO6", "space_group": "P-31c", "property": "magnetic ground state among collinear orders", "method": {"name": "r²SCAN", "program": "dft", "known_error": "On oxides and halides that come out as metals without a U in our tests, it told rightly whether a magnet has a net moment or is an antiferromagnet in 25 of 44, and gave moments to 32 of 38 that have no magnetic order. Its competing phases and elements may have used any of our builds. Put on one zero, their energies agreed within 0.13 meV per atom in nine of ten, but about one magnetic run in fifty ended in another state."}, "notes": ["The moments are spins alone, and a site's is that within a sphere whose radius is about 0.4 of its atom's shortest bond.", "The values with spin–orbit coupling rest on a further run, with no atom moved and the spins started along c. All the others leave it out.", "The polarisation is averaged over about 0.1 eV.", "Without a U, r²SCAN can turn an insulating oxide or halide with moments into a metal.", "r²SCAN can give a metal moments that are too large, or that the real one lacks, and can choose the wrong order."], "caution": "Some of these results are doubtful; see the notes after them.", "values": {"magnetic_order": "ferromagnetic", "kind_of_order_is_decided_in_this_method": false, "net_moment_μB_per_formula_unit": 0.99, "magnetisation_T": 0.11, "site_moments_μB": {"Ta": 0.07, "Te": 0.13, "O": 0.09}, "spin_polarisation_at_fermi_level_percent": 35, "with_spin_orbit": {"net_spin_moment_μB_per_formula_unit": 0.98}, "without_it_on_the_same_k_points": {"net_spin_moment_μB_per_formula_unit": 0.98}, "list_of_orders": [{"order": "parallel spins", "energy_meV_per_magnetic_atom": 0}, {"order": "no moments", "energy_meV_per_magnetic_atom": 67}]}, "structure": {"cell": {"a": 5.275, "c": 8.984}, "sites": [["Mg", "2b", 0, 0, 0], ["Ta", "2c", "1/3", "2/3", 0.25], ["Te", "2d", "2/3", "1/3", 0.25], ["O", "12i", 0.0063, 0.3514, 0.1322]], "relaxed_in": "r²SCAN", "starting_structure": "a calculated one from the Alexandria database"}, "ground_state": {"method": "r²SCAN", "program": "dft", "energy_above_hull_meV_per_atom": 220}, "notes_on_the_results": {"notes": ["By their coarse meshes of k-points, the list's energies can be several meV off.", "The magnetic order is undecided, since a rougher run with opposed spins, which are slight within the atomic spheres, ended near or below parallel spins and wasn't followed up. The values are for the lowest of the other states.", "No state is clearly lower than this one, of those found from six collinear starts. The list's distances and energies, per Ta, are from rougher runs with fewer k-points, on the structure relaxed from parallel spins. With the two compared states relaxed and with the full k-points, the best other state lies 69 meV per Ta higher. One rougher run, whose opposed spins are slight within the atomic spheres, ended 0.5 meV per Ta above parallel spins, and isn't counted among the other states. So parallel spins may lead by less or not at all.", "It isn't a half-metal: the majority spin has a gap of 2.47 eV, but the bands that touch have opposite spins.", "By the formula's charges, its Te has a partly filled s shell, so in the real crystal those ions may split into two valences, and have no moments. In our tests the lowest forms of BaBiO₃, SrBiO₃ and BiO₂ had two Bi sites and no moments."]}}